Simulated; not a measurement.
{"formula": "GdFe2", "space_group": "Fd-3m", "property": "relaxed structure and ground state", "method": {"name": "rVV10", "program": "VASP 6.6.1", "in_general": "The crystal is relaxed with density functional theory in VASP, a plane-wave PAW code, using rVV10, a nonlocal van der Waals functional, with spin. DFT starts from a learned potential's guess (PET-MAD or PET-OMat) where that lies near the starting structure, and from the starting structure too where the guess goes far. A few collinear magnetic orders are tried wherever a moment survives, and the relaxation keeps the starting symmetry unless such an order lowers it. All this is at 0 K, for perfectly ordered crystals, without zero-point energy, spin–orbit coupling or a Hubbard U. VASP gives the energies, forces and stresses, and our own optimiser moves the atoms and the cell, with the stress corrected for the finite cutoff.", "caveats": ["This functional's exchange is a GGA's, which makes a magnetic insulator's gap far too narrow, or closes it. In our test rev-vdW-DF2 gave NiCl₂ 1.0 eV, where HSE06 gave 4.2."]}, "notes": ["This functional's exchange is a GGA's, which makes a magnetic insulator's gap far too narrow, or closes it. In our test rev-vdW-DF2 gave NiCl₂ 1.0 eV, where HSE06 gave 4.2."], "structure": {"origin_choice": 2, "cell": {"a": 7.305}, "sites": [["Gd", "8a", 0.125, 0.125, 0.125], ["Fe", "16d", 0.5, 0.5, 0.5]], "relaxed_in": "rVV10", "starting_structure": "a calculated one from the Materials Project", "before_relaxation": {"space_group": "Fd-3m", "origin_choice": 2, "cell": {"a": 7.38}, "sites": [["Gd", "8a", 0.125, 0.125, 0.125], ["Fe", "16d", 0.5, 0.5, 0.5]]}}, "values": {"volume_Å3_per_atom": 16.24, "density_g_per_cm3": 9.17, "formation_energy_eV_per_atom": -0.088, "band_gap_eV": 0.0, "magnetic_order": "ferrimagnetic", "net_spin_moment_μB_per_formula_unit": 4.0, "largest_atomic_spin_moment_μB": 7.27}, "notes_on_the_results": {"notes": ["Relaxed GdFe₂: space group Fd-3m, 6 atoms in the primitive cell, 16.24 Å³ per atom, 9.17 g/cm³", "Neighbours: Gd has 12 Fe at 3.03 Å and 4 Gd at 3.16 Å. Fe has 6 Fe at 2.58 Å and 6 Gd at 3.03 Å [icosahedron].", "Formation energy: −0.088 eV per atom, from hcp Gd (space group P6_3/mmc, antiferromagnetic in rVV10, unlike the real metal) and ferromagnetic bcc Fe (space group Im-3m).", "Magnetism: ferrimagnetic, with a net moment of 4.00 μB per formula unit (μ₀M = 0.957 T). Spins are parallel out to 2.58 Å, and opposed in all of the Fe–Gd pairs at 3.03 Å and in none of the Gd–Gd pairs at 3.16 Å. The moments within atomic spheres, whose radii are about 0.4 of each atom's shortest bond and so grow with it, are Gd 7.27, Fe −1.91 μB.", "This is the lowest state found from 18 collinear starts. On the structure relaxed from parallel spins, rougher runs with fewer k-points give the states these energies in meV per Gd or Fe atom, by the share of pairs that are opposed: this order (none of Fe–Fe at 2.58 Å, none of Gd–Gd at 3.17 Å and all of Fe–Gd at 3.03 Å), −92; none of Fe–Fe at 2.58 Å, all of Gd–Gd at 3.17 Å and half of Fe–Gd at 3.03 Å, −43; parallel, 0. With each relaxed and with the full k-points, this state lies 89 meV per Gd or Fe atom below parallel spins. The list leaves out further states, from +7.7 up.", "Band gap (rVV10): none, so it is a metal. The density of states at the Fermi level, averaged over about 0.1 eV, is 1.15 per eV per atom. Its spin polarisation is 3%, in favour of the minority spin."]}, "run_times": {"this_calculation": ["VASP, rVV10 single point, 21 runs (spin-polarised): from 49 s (6 atoms, 4×4×4 k-mesh, light settings) to 32 min (6 atoms, 6×6×6 k-mesh, light settings) on 16 vCPUs, summing to 2.9 h.", "The learned potential PET-OMat, finite-difference Hessian to precondition DFT's relaxation, 6 runs (6 atoms): 8 to 12 s each on 4 vCPUs (AMD EPYC), summing to 63 s.", "VASP, rVV10 relaxation, 6 runs (6 atoms, spin-polarised): from 5.7 min to 53 min (both of those: 6×6×6 k-mesh, 4 steps) on 16 vCPUs, summing to 90 min.", "VASP, rVV10 single point with band energies (6 atoms, 8×8×8 k-mesh, bands at 51 k-points, spin-polarised): 5.6 min on 16 vCPUs (Intel Xeon).", "Together these used 72 vCPU-hours."]}}